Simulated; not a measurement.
{"formula": "Cr2AlC", "space_group": "P6_3/mmc", "property": "dilute substitutional solute", "of": {"solute": "Bi"}, "method": {"name": "r²SCAN supercell, relaxed in a fixed cell and corrected for its strain", "program": "dft", "known_error": "In pure non-magnetic metals, plain r²SCAN missed 22 measured heats of solution by 0.13 eV on average and up to 0.5, 32 changes of volume by 0.6 Å³ and up to 3.8, with transition metals' the worst, and 18 bindings with a vacancy by 0.07 eV and up to 0.2, and all three heats at saturation were 0.3 to 0.7 eV too high; no compound was checked; no magnet was checked in this functional."}, "notes": ["One atom of Bi took the place of one of Al or Cr or C in an antiferromagnetic supercell of 96 atoms that repeats every 9.9 Å, and the atoms were relaxed in the fixed cell. Each of three unlike sites was calculated.", "No site between the atoms was calculated. Each relaxation kept its starting symmetry, so a lower form with less would have been missed. Zero-point motion and the entropy of vibrations are left out.", "The remaining notes are on the crystal's structure and ground state.", "r²SCAN can give a metal moments that are too large, or that the real one lacks, and can choose the wrong order."], "caution": "The crystal's structure or ground state is in some doubt; see the notes after the results.", "structure": {"cell": {"a": 2.852, "c": 12.795}, "sites": [["Cr", "4f", "1/3", "2/3", 0.5857], ["Al", "2c", "1/3", "2/3", 0.25], ["C", "2a", 0, 0, 0]], "relaxed_in": "r²SCAN", "starting_structure": "a calculated one from the Materials Project"}, "values": {"replaces": "Al", "heat_of_solution_from_its_element_eV": 1.93, "chemical_potential_of_the_replaced_atom_for_that_heat_from_its_element_eV": -0.51, "heat_of_solution_at_saturation_eV": 1.93, "change_of_volume_Å3_per_solute_atom": 9.4}, "ground_state": {"method": "r²SCAN", "program": "dft", "energy_above_hull_meV_per_atom": 0, "magnetic_order": "antiferromagnetic"}, "notes_on_the_results": {"notes": ["Its heat of solution on Al is 1.93 eV, counted from rhombohedral Bi (space group R-3m). That is for the growth of the host that favours the solute most, with a chemical potential, counted from the element at 0 K, of −0.51 eV for Al, in equilibrium with elemental Cr and solid Cr₃C₂ from the Materials Project. It would be 6.03 eV on Cr and 8.58 eV on C, in the growth that favours each. So those differences aren't site preferences. In a growth in which the host is poorest in Al, the Bi prefers the site of Al to that of Cr by 4.16 eV. In a growth in which the host is poorest in Cr, the Bi prefers the site of Al to that of Cr by 3.99 eV. In a growth in which the host is poorest in C, the Bi prefers the site of Al to that of Cr by 4.11 eV. None of the compounds of Bi that were calculated would form first in that growth, so the heat at saturation is the same. The higher that is, the less dissolves.", "Relaxing moves the nearest atoms: 6 Cr by 0.04 Å outwards on average; 6 Al by 0.12 Å outwards on average. By the cell's stress and the host's bulk modulus, each atom of Bi would swell the crystal by 9.4 Å³, or 84% of a mean atom's volume. For the fixed cell's strain, 0.03 eV has been taken off its energy there. For so large a misfit, larger cells changed the heats by up to 0.2 eV in our tests. The Bi itself has next to no moment. The cell has a net moment of 0.16 μB.", "The remaining notes are on the crystal's structure and ground state.", "In its magnetic order, a distortion strains the crystal by up to 0.2% and shifts atoms by up to 0.04 Å, which is averaged out in the structure that is given."]}, "run_times": {"this_property": ["Choice of a supercell: 2 s on 16 vCPUs (Intel Xeon).", "r²SCAN single point, 5 runs (spin-polarised): from 21 s (16 atoms, 864 k-points) to 9.9 min (96 atoms, 144 k-points) on 16 vCPUs (AMD EPYC), summing to 17 min.", "r²SCAN single point (96 atoms, 144 k-points, spin-polarised): 6.9 min on 32 vCPUs (AMD EPYC).", "r²SCAN relaxation in a fixed cell, 6 runs (96 atoms, 16 k-points, spin-polarised): from 2.9 min (6 steps) to 6.0 min (7 steps) on 16 vCPUs (AMD EPYC), summing to 24 min.", "Together these used 14 vCPU-hours.", "Its runs, timed or not, include those on the perfect crystal, but not any shared ones behind its elements' energies and its competing phases."]}}